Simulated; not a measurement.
{"material": "MgRh on 4H-SiC(000-1)", "family": "contacts to silicon carbide", "design": {"semiconductor": "4H-SiC", "face": "(000-1)", "contact": "MgRh"}, "name": "MgRh on 4H-SiC(000-1)", "semiconductor": "4H-SiC", "semiconductor_face": "(000-1)", "contact": "MgRh", "contact_structure": "relaxed from COD 1539836", "contact_space_group": "Pm-3m", "spin": "none, so any magnetic order is left out", "terminating_element": null, "segregated_element": null, "method": "Periodic cells of alternating semiconductor and contact, each with two interfaces and its own orientation of the contact, which takes the strain. The learned potential PET-MAD chose each cell's endings and arrangement. Our DFT code then relaxed all but the semiconductor's middle in r²SCAN (PAW, 480 eV). A barrier joins r²SCAN's Fermi level to the bulk's HSE06 band edges through the electrostatic potential in that middle, with spin–orbit coupling in the valence edge. It is the named face's, and the interface energy is the mean of that face's and the opposite one's. The interface energy is against the bulk semiconductor and the strained contact, whose strain energy is the learned potential's, at the chemical potentials given, which are in the middle of any range that is left free, and against the pure element for any added atoms. That with no reservoir has each cell at the potentials that favour it least, of those that the two crystals allow. A relaxation has settled once its forces are under 0.12 eV/Å and the next step promises under 0.03 eV, or once they are under 0.35 eV/Å and two steps have gained under 0.03 eV.", "check_against_measurements": {"summary": "This method failed its comparison with measurements on such contacts. Against 8 published barriers of cleanly laid or reacted contacts on bare 6H-SiC, it was 0.39 eV off (root mean square), and 0.18 eV too high on average. Seven more, on oxygen-covered 3C-SiC, were 0.71 eV too low. Over all 15, the difference between two contacts was 0.51 eV off, which is worse than the 0.41 eV of predicting none, and had the right sign in only 12 of 23 pairs that differ by 0.2 eV or more. Most compounds, and interface energies, are unchecked. The calculated gaps are 0.11 to 0.14 eV under the measured ones in Hara's thesis (Kyoto University). So these values are this method's, and aren't known to be a real contact's.", "properties": {}}, "notes": ["on this polar face the barrier is rough, as the potential's slope in the semiconductor's middle is followed in a straight line to the face", "every interface is clean and at 0 K; the search lets the outer 3 to 4 Å of each crystal mix, which for a reactive metal can take up most or all of the contact, as that may be only 11 Å thick", "the search is short and can miss the lowest arrangement, and the barriers have no image lowering or band bending", "the k-mesh is shifted to leave out the zone's centre, so states at a band's very edge aren't sampled; a negative barrier means that the Fermi level lies in the band, and its size is rough", "VASP supplied the band edges' small steps from the k-mesh to the true extrema, and the spin–orbit shift", "the search could add or remove outer atoms, so the element that meets the contact needn't be the one that usually ends this face"], "caution": "Some of these results are doubtful; see the notes after them.", "electron_barrier_eV": 1.91, "hole_barrier_eV": 1.22, "hse06_band_gap_eV": 3.14, "interface_energy_J_per_m2": 1.02, "interface_energy_with_no_reservoir_J_per_m2": 1.61, "values_are": "means over the cells", "cells_without_a_result": 0, "barrier_standard_error_eV": 0.27, "barrier_standard_error_is": "from the 0.27 eV by which such a contact's cells usually scatter", "chemical_potentials_against_the_elements_eV": {"Si": -0.36, "C": -0.36, "Mg": -0.47, "Rh": -0.47}, "cells": [{"contact_face": "(111)", "contact_strains_percent": [5.6, 5.6], "area_angstrom2": 73.7, "formula": "C81Mg28Rh32Si91", "electron_barrier_eV": 1.91, "hole_barrier_eV": 1.22, "interface_energy_J_per_m2": 1.02, "rough_electron_barrier_at_the_opposite_face_eV": 1.5, "k_mesh": [4, 4, 1], "largest_force_eV_per_angstrom": 0.081, "relaxation_settled": true, "thickest_mixed_layer_angstrom": 2.5, "contact_atoms": 60, "contact_atoms_over_3.6_angstrom_from_the_semiconductors": 33, "structure_from_the_learned_potential": {"lattice_angstrom": [[9.227, 0.0, 0.0], [4.614, 7.991, 0.0], [-2.443, -2.186, 38.295]], "species": ["Mg", "Mg", "Mg", "Mg", "Rh", "Rh", "Rh", "Rh", "Mg", "Mg", "Mg", "Mg", "Si", "Rh", "Rh", "Rh", "Si", "Si", "Si", "Si", "Si", "Si", "Si", "Si", "Si", "C", "C", "C", "C", "C", "C", "C", "C", "C", "Si", "Si", "Si", "Si", "Si", "Si", "Si", "Si", "Si", "C", "C", "C", "C", "C", "C", "C", "C", "C", "Si", "Si", "Si", "Si", "Si", "Si", "Si", "Si", "Si", "C", "C", "C", "C", "C", "C", "C", "C", "C", "Si", "Si", "Si", "Si", "Si", "Si", "Si", "Si", "Si", "C", "C", "C", "C", "C", "C", "C", "C", "C", "Si", "Si", "Si", "Si", "Si", "Si", "Si", "Si", "Si", "C", "C", "C", "C", "C", "C", "C", "C", "C", "Si", "Si", "Si", "Si", "Si", "Si", "Si", "Si", "Si", "C", "C", "C", "C", "C", "C", "C", "C", "C", "Si", "Si", "Si", "Si", "Si", "Si", "Si", "Si", "Si", "C", "C", "C", "C", "C", "C", "C", "C", "C", "Si", "Si", "Si", "Si", "Si", "Si", "Si", "Si", "Si", "C", "C", "C", "C", "C", "C", "C", "C", "C", "Si", "Si", "Si", "Si", "Si", "Si", "Si", "Si", "Si", "C", "C", "C", "C", "C", "C", "C", "C", "C", "Si", "Si", "Si", "Si", "Si", "Si", "Si", "Si", "Mg", "Rh", "Rh", "Rh", "Rh", "Rh", "Rh", "Mg", "Mg", "Mg", "Si", "Rh", "Rh", "Rh", "Mg", "Mg", "Mg", "Mg", "Rh", "Rh", "Rh", "Rh", "Mg", "Mg", "Mg", "Mg", "Rh", "Rh", "Rh", "Rh", "Mg", "Mg", "Mg", "Mg", "Rh", "Rh", "Rh", "Rh", "Mg", "Mg", "Mg", "Mg", "Rh", "Rh", "Rh", "Rh"], "cartesian_positions_angstrom": [[7.278, 2.943, -15.139], [9.686, 6.89, -14.811], [2.756, 2.907, -14.682], [5.079, 6.902, -14.648], [12.034, 5.534, -13.925], [9.392, 1.729, -13.702], [5.313, 1.633, -13.545], [7.435, 5.276, -13.528], [5.179, 4.146, -13.2], [2.526, 0.466, -12.951], [9.862, 4.363, -12.97], [7.328, 0.008, -12.965], [7.492, 2.822, -12.706], [9.345, 7.054, -12.24], [3.008, 3.488, -11.999], [4.61, 6.315, -11.978], [12.285, 5.338, -10.391], [9.225, 5.441, -10.418], [10.671, 7.943, -10.415], [7.812, 7.921, -10.396], [4.607, 2.639, -10.409], [6.17, 5.35, -10.404], [1.534, 2.657, -10.404], [0.008, 0.014, -10.395], [7.668, 2.683, -10.41], [1.572, 0.872, -9.847], [7.663, 0.885, -9.844], [9.222, 3.582, -9.845], [6.134, 3.563, -9.8], [3.076, 3.55, -9.738], [4.616, 6.219, -9.731], [10.788, 6.205, -9.701], [4.625, 0.914, -9.693], [7.674, 6.196, -9.695], [7.68, 0.886, -7.912], [1.552, 0.883, -7.907], [9.229, 3.565, -7.913], [6.144, 3.56, -7.889], [3.074, 3.549, -7.866], [4.618, 6.222, -7.863], [10.772, 6.214, -7.841], [4.617, 0.895, -7.835], [7.686, 6.213, -7.835], [9.23, 1.777, -7.306], [7.688, 4.43, -7.258], [4.61, 4.443, -7.254], [6.161, 1.786, -7.258], [3.069, 1.779, -7.248], [10.763, 4.433, -7.25], [12.309, 7.113, -7.251], [6.148, 7.112, -7.247], [9.229, 7.103, -7.231], [6.158, 1.781, -5.357], [7.69, 4.435, -5.357], [9.229, 7.105, -5.343], [9.228, 1.778, -5.378], [10.763, 4.437, -5.352], [12.305, 7.111, -5.353], [3.072, 1.778, -5.351], [4.614, 4.442, -5.352], [6.15, 7.109, -5.35], [7.694, 0.894, -4.727], [9.226, 3.548, -4.728], [10.768, 6.215, -4.722], [1.534, 0.892, -4.726], [3.076, 3.554, -4.722], [4.613, 6.218, -4.723], [4.616, 0.893, -4.724], [6.151, 3.553, -4.723], [7.688, 6.214, -4.724], [7.69, 0.888, -2.832], [9.227, 3.552, -2.832], [10.765, 6.215, -2.832], [1.538, 0.888, -2.832], [3.076, 3.552, -2.832], [4.614, 6.215, -2.832], [4.614, 0.888, -2.832], [6.152, 3.552, -2.832], [7.69, 6.215, -2.832], [0.0, 0.0, -2.209], [1.538, 2.664, -2.209], [3.076, 5.327, -2.209], [3.076, 0.0, -2.209], [4.614, 2.664, -2.209], [6.152, 5.327, -2.209], [6.152, 0.0, -2.209], [7.69, 2.664, -2.209], [9.227, 5.327, -2.209], [0.0, 0.0, -0.315], [1.538, 2.664, -0.315], [3.076, 5.327, -0.315], [3.076, 0.0, -0.315], [4.614, 2.664, -0.315], [6.152, 5.327, -0.315], [6.152, 0.0, -0.315], [7.69, 2.664, -0.315], [9.227, 5.327, -0.315], [7.69, 0.888, 0.315], [9.227, 3.552, 0.315], [10.765, 6.215, 0.315], [1.538, 0.888, 0.315], [3.076, 3.552, 0.315], [4.614, 6.215, 0.315], [4.614, 0.888, 0.315], [6.152, 3.552, 0.315], [7.69, 6.215, 0.315], [7.69, 0.888, 2.203], [9.227, 3.552, 2.203], [10.765, 6.215, 2.203], [1.538, 0.888, 2.203], [3.076, 3.552, 2.203], [4.614, 6.215, 2.203], [4.614, 0.888, 2.203], [6.152, 3.552, 2.203], [7.69, 6.215, 2.203], [6.152, 1.776, 2.826], [7.69, 4.44, 2.826], [9.227, 7.103, 2.826], [9.227, 1.776, 2.826], [10.765, 4.44, 2.826], [12.303, 7.103, 2.826], [3.076, 1.776, 2.826], [4.614, 4.44, 2.826], [6.152, 7.103, 2.826], [6.152, 1.775, 4.726], [7.687, 4.441, 4.719], [9.228, 7.102, 4.725], [9.228, 1.773, 4.72], [10.768, 4.44, 4.719], [12.305, 7.102, 4.723], [3.076, 1.775, 4.726], [4.614, 4.441, 4.723], [6.15, 7.101, 4.724], [7.693, 0.884, 5.355], [9.227, 3.552, 5.339], [10.77, 6.213, 5.355], [1.536, 0.884, 5.356], [3.076, 3.555, 5.355], [4.614, 6.214, 5.363], [4.613, 0.886, 5.355], [6.15, 3.555, 5.354], [7.686, 6.213, 5.356], [9.225, 3.551, 7.217], [7.691, 0.875, 7.246], [10.775, 6.217, 7.247], [6.143, 3.557, 7.246], [3.082, 3.555, 7.247], [1.535, 0.873, 7.248], [7.68, 6.216, 7.248], [4.613, 0.883, 7.248], [4.615, 6.212, 7.26], [10.76, 2.662, 7.834], [7.689, 2.662, 7.835], [9.228, 5.326, 7.841], [4.614, 2.66, 7.862], [10.766, 7.987, 7.866], [7.689, 7.986, 7.871], [3.084, 5.33, 7.899], [4.612, 7.978, 7.9], [6.146, 5.33, 7.905], [10.758, 2.659, 9.711], [7.68, 2.662, 9.712], [9.229, 5.333, 9.721], [4.617, 2.618, 9.769], [6.119, 0.015, 9.776], [3.113, 0.01, 9.784], [3.088, 5.33, 9.819], [4.611, 7.974, 9.819], [6.148, 5.328, 9.828], [9.215, 3.555, 10.332], [3.065, 3.535, 10.344], [1.539, 0.893, 10.354], [7.687, 0.896, 10.359], [6.158, 3.54, 10.369], [10.76, 6.211, 10.373], [7.707, 6.204, 10.393], [4.615, 0.883, 10.4], [4.617, 6.21, 10.542], [2.97, 3.247, 12.184], [9.195, 3.586, 12.195], [1.721, 1.114, 12.201], [7.48, 1.151, 12.209], [6.225, 3.247, 12.237], [10.513, 6.247, 12.242], [7.97, 6.232, 12.271], [4.624, 6.204, 12.513], [4.664, 0.859, 12.741], [10.784, 4.382, 13.643], [4.562, 3.958, 13.636], [9.199, 1.809, 13.643], [6.56, 7.376, 13.675], [11.952, 7.383, 13.717], [7.647, 4.394, 13.73], [9.424, 6.368, 14.858], [2.631, 1.998, 14.828], [4.816, 6.066, 15.182], [7.306, 1.537, 15.189], [5.075, 0.889, 15.534], [11.869, 4.698, 15.936], [9.406, 0.59, 15.938], [9.467, 3.392, 16.354], [4.93, 3.392, 16.558], [7.195, 7.424, 16.62], [11.772, 7.264, 16.724], [9.515, 6.016, 17.447], [7.216, 2.039, 17.427], [4.858, 6.068, 17.666], [2.542, 2.104, 17.393], [9.518, 0.732, 18.473], [11.822, 4.706, 18.484], [4.852, 0.736, 18.181], [7.193, 4.738, 18.263], [7.213, 7.354, 19.222], [4.951, 3.384, 19.194], [11.787, 7.407, 19.302], [9.46, 3.41, 19.078], [7.218, 2.075, 20.114], [9.499, 6.038, 20.089], [2.588, 2.062, 20.009], [4.895, 6.05, 20.205], [9.511, 0.722, 21.035], [11.824, 4.728, 21.051], [4.903, 0.725, 20.728], [7.195, 4.721, 20.917], [4.911, 3.402, 21.882], [7.203, 7.368, 21.89], [9.485, 3.409, 21.746], [11.837, 7.377, 21.912], [7.216, 2.039, 22.729], [9.544, 6.049, 22.725], [2.534, 2.1, 22.58], [4.911, 6.051, 22.806]]}, "structure_relaxed_in_r2scan": {"lattice_angstrom": [[9.227, 0.0, 0.0], [4.614, 7.991, 0.0], [-2.514, -2.203, 38.268]], "species": ["Mg", "Mg", "Mg", "Mg", "Rh", "Rh", "Rh", "Rh", "Mg", "Mg", "Mg", "Mg", "Si", "Rh", "Rh", "Rh", "Si", "Si", "Si", "Si", "Si", "Si", "Si", "Si", "Si", "C", "C", "C", "C", "C", "C", "C", "C", "C", "Si", "Si", "Si", "Si", "Si", "Si", "Si", "Si", "Si", "C", "C", "C", "C", "C", "C", "C", "C", "C", "Si", "Si", "Si", "Si", "Si", "Si", "Si", "Si", "Si", "C", "C", "C", "C", "C", "C", "C", "C", "C", "Si", "Si", "Si", "Si", "Si", "Si", "Si", "Si", "Si", "C", "C", "C", "C", "C", "C", "C", "C", "C", "Si", "Si", "Si", "Si", "Si", "Si", "Si", "Si", "Si", "C", "C", "C", "C", "C", "C", "C", "C", "C", "Si", "Si", "Si", "Si", "Si", "Si", "Si", "Si", "Si", "C", "C", "C", "C", "C", "C", "C", "C", "C", "Si", "Si", "Si", "Si", "Si", "Si", "Si", "Si", "Si", "C", "C", "C", "C", "C", "C", "C", "C", "C", "Si", "Si", "Si", "Si", "Si", "Si", "Si", "Si", "Si", "C", "C", "C", "C", "C", "C", "C", "C", "C", "Si", "Si", "Si", "Si", "Si", "Si", "Si", "Si", "Si", "C", "C", "C", "C", "C", "C", "C", "C", "C", "Si", "Si", "Si", "Si", "Si", "Si", "Si", "Si", "Mg", "Rh", "Rh", "Rh", "Rh", "Rh", "Rh", "Mg", "Mg", "Mg", "Si", "Rh", "Rh", "Rh", "Mg", "Mg", "Mg", "Mg", "Rh", "Rh", "Rh", "Rh", "Mg", "Mg", "Mg", "Mg", "Rh", "Rh", "Rh", "Rh", "Mg", "Mg", "Mg", "Mg", "Rh", "Rh", "Rh", "Rh", "Mg", "Mg", "Mg", "Mg", "Rh", "Rh", "Rh", "Rh"], "cartesian_positions_angstrom": [[7.344, 2.958, -15.142], [9.739, 6.902, -14.825], [2.808, 2.928, -14.676], [5.149, 6.927, -14.585], [12.066, 5.554, -13.946], [9.403, 1.779, -13.719], [5.388, 1.629, -13.55], [7.473, 5.236, -13.455], [5.197, 4.133, -13.194], [2.549, 0.616, -12.916], [9.906, 4.372, -12.975], [7.364, 0.005, -12.95], [7.513, 2.824, -12.696], [9.29, 7.083, -12.261], [3.022, 3.513, -11.972], [4.542, 6.251, -11.933], [12.26, 5.339, -10.352], [9.209, 5.432, -10.428], [10.663, 7.942, -10.422], [7.808, 7.912, -10.404], [4.6, 2.634, -10.397], [6.168, 5.34, -10.406], [1.522, 2.652, -10.418], [-0.004, 0.003, -10.402], [7.659, 2.679, -10.399], [1.567, 0.865, -9.856], [7.656, 0.88, -9.837], [9.217, 3.579, -9.838], [6.126, 3.559, -9.783], [3.06, 3.543, -9.735], [4.614, 6.218, -9.726], [10.761, 6.209, -9.694], [4.616, 0.908, -9.69], [7.666, 6.194, -9.691], [7.674, 0.881, -7.91], [1.548, 0.879, -7.91], [9.225, 3.564, -7.912], [6.138, 3.556, -7.883], [3.068, 3.546, -7.863], [4.612, 6.218, -7.862], [10.765, 6.212, -7.838], [4.615, 0.895, -7.835], [7.68, 6.206, -7.837], [9.227, 1.774, -7.304], [7.685, 4.427, -7.249], [4.605, 4.441, -7.251], [6.158, 1.782, -7.248], [3.065, 1.775, -7.244], [10.76, 4.431, -7.244], [12.305, 7.11, -7.246], [6.145, 7.109, -7.244], [9.223, 7.103, -7.226], [6.156, 1.778, -5.353], [7.688, 4.432, -5.354], [9.226, 7.103, -5.341], [9.227, 1.775, -5.376], [10.761, 4.434, -5.35], [12.303, 7.108, -5.351], [3.068, 1.774, -5.35], [4.611, 4.44, -5.35], [6.148, 7.107, -5.35], [7.693, 0.89, -4.726], [9.225, 3.546, -4.726], [10.766, 6.213, -4.721], [1.532, 0.889, -4.725], [3.074, 3.55, -4.723], [4.612, 6.216, -4.724], [4.612, 0.892, -4.722], [6.149, 3.551, -4.722], [7.685, 6.213, -4.722], [7.69, 0.888, -2.832], [9.227, 3.552, -2.832], [10.765, 6.215, -2.832], [1.538, 0.888, -2.832], [3.076, 3.552, -2.832], [4.614, 6.215, -2.832], [4.614, 0.888, -2.832], [6.152, 3.552, -2.832], [7.69, 6.215, -2.832], [0.0, 0.0, -2.209], [1.538, 2.664, -2.209], [3.076, 5.327, -2.209], [3.076, 0.0, -2.209], [4.614, 2.664, -2.209], [6.152, 5.327, -2.209], [6.152, 0.0, -2.209], [7.69, 2.664, -2.209], [9.227, 5.327, -2.209], [0.0, 0.0, -0.315], [1.538, 2.664, -0.315], [3.076, 5.327, -0.315], [3.076, 0.0, -0.315], [4.614, 2.664, -0.315], [6.152, 5.327, -0.315], [6.152, 0.0, -0.315], [7.69, 2.664, -0.315], [9.227, 5.327, -0.315], [7.69, 0.888, 0.315], [9.227, 3.552, 0.315], [10.765, 6.215, 0.315], [1.538, 0.888, 0.315], [3.076, 3.552, 0.315], [4.614, 6.215, 0.315], [4.614, 0.888, 0.315], [6.152, 3.552, 0.315], [7.69, 6.215, 0.315], [7.69, 0.888, 2.203], [9.227, 3.552, 2.203], [10.765, 6.215, 2.203], [1.538, 0.888, 2.203], [3.076, 3.552, 2.203], [4.614, 6.215, 2.203], [4.614, 0.888, 2.203], [6.152, 3.552, 2.203], [7.69, 6.215, 2.203], [6.152, 1.776, 2.826], [7.69, 4.44, 2.826], [9.227, 7.103, 2.826], [9.227, 1.776, 2.826], [10.765, 4.44, 2.826], [12.303, 7.103, 2.826], [3.076, 1.776, 2.826], [4.614, 4.44, 2.826], [6.152, 7.103, 2.826], [6.153, 1.776, 4.727], [7.688, 4.439, 4.72], [9.227, 7.099, 4.727], [9.227, 1.773, 4.721], [10.767, 4.441, 4.72], [12.306, 7.101, 4.723], [3.076, 1.776, 4.727], [4.614, 4.44, 4.724], [6.15, 7.102, 4.724], [7.692, 0.883, 5.355], [9.228, 3.551, 5.338], [10.771, 6.214, 5.354], [1.535, 0.884, 5.355], [3.076, 3.556, 5.354], [4.615, 6.213, 5.361], [4.614, 0.885, 5.351], [6.151, 3.556, 5.355], [7.684, 6.212, 5.355], [9.228, 3.554, 7.215], [7.692, 0.877, 7.247], [10.777, 6.218, 7.246], [6.146, 3.557, 7.248], [3.084, 3.557, 7.247], [1.537, 0.875, 7.248], [7.682, 6.216, 7.248], [4.615, 0.884, 7.245], [4.617, 6.214, 7.259], [10.759, 2.665, 7.832], [7.694, 2.665, 7.836], [9.23, 5.326, 7.841], [4.616, 2.661, 7.864], [10.767, 7.989, 7.866], [7.691, 7.986, 7.868], [3.086, 5.332, 7.898], [4.614, 7.979, 7.896], [6.146, 5.33, 7.904], [10.762, 2.663, 9.703], [7.687, 2.664, 9.709], [9.231, 5.335, 9.716], [4.618, 2.625, 9.77], [6.123, 0.015, 9.773], [3.111, 0.009, 9.78], [3.088, 5.331, 9.815], [4.614, 7.98, 9.813], [6.15, 5.327, 9.828], [9.221, 3.561, 10.346], [3.065, 3.538, 10.347], [1.544, 0.899, 10.35], [7.688, 0.898, 10.36], [6.166, 3.538, 10.376], [10.761, 6.214, 10.377], [7.711, 6.203, 10.395], [4.617, 0.885, 10.407], [4.617, 6.215, 10.534], [2.968, 3.262, 12.189], [9.224, 3.594, 12.204], [1.72, 1.108, 12.194], [7.488, 1.138, 12.202], [6.224, 3.245, 12.236], [10.533, 6.247, 12.242], [7.975, 6.246, 12.27], [4.608, 6.214, 12.487], [4.673, 0.859, 12.719], [10.784, 4.383, 13.675], [4.579, 4.017, 13.608], [9.197, 1.825, 13.652], [6.508, 7.339, 13.649], [11.984, 7.377, 13.712], [7.66, 4.379, 13.726], [9.425, 6.376, 14.837], [2.638, 1.988, 14.783], [4.786, 6.082, 15.195], [7.304, 1.543, 15.17], [5.094, 0.898, 15.512], [11.853, 4.668, 15.969], [9.414, 0.61, 15.927], [9.448, 3.386, 16.304], [4.931, 3.382, 16.522], [7.199, 7.434, 16.578], [11.766, 7.271, 16.703], [9.523, 5.985, 17.433], [7.221, 2.043, 17.41], [4.877, 6.05, 17.676], [2.518, 2.139, 17.352], [9.516, 0.733, 18.458], [11.822, 4.718, 18.509], [4.838, 0.74, 18.152], [7.204, 4.728, 18.235], [7.202, 7.347, 19.196], [4.944, 3.379, 19.167], [11.77, 7.428, 19.292], [9.46, 3.399, 19.034], [7.215, 2.084, 20.088], [9.496, 6.033, 20.076], [2.583, 2.061, 19.983], [4.882, 6.052, 20.211], [9.511, 0.734, 21.016], [11.812, 4.722, 21.072], [4.898, 0.721, 20.693], [7.197, 4.728, 20.874], [4.911, 3.407, 21.879], [7.194, 7.366, 21.879], [9.479, 3.408, 21.707], [11.836, 7.37, 21.896], [7.214, 2.045, 22.697], [9.531, 6.04, 22.71], [2.546, 2.106, 22.556], [4.913, 6.051, 22.81]]}}], "notes_on_the_results": {"notes": ["in its cell the two crystals have mixed, so the interface isn't abrupt: the barrier there is that of the mixed layer found, and not of the contact's own crystal and face, and the interface energy includes the heat of that reaction, as far as this thin cell and short search let it go", "the search could add or remove atoms at the chemical potentials given, as if from a reservoir, and the interface energy includes what that gained; had the two crystals been their only source, with pure elements left over, the same cells would give 1.61 J/m², or less if those elements reacted in turn"]}, "run_times": ["structure search with the learned potential PET-MAD, 2 runs (174 to 232 atoms): 983 to 1,092 s each on 16 vCPUs (AMD EPYC).", "r²SCAN relaxation in our DFT code (232 atoms): 164 s on 16 vCPUs (AMD EPYC).", "r²SCAN single point in our DFT code (232 atoms): 3,081 s on 16 vCPUs (Intel Xeon)."]}